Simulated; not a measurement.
{"formula": "Na3UGe2Se6", "space_group": "C2/m", "property": "orbital make-up of the electronic states", "method": {"name": "r²SCAN+rVV10, with Löwdin's projections of the states", "program": "our DFT code", "known_error": "In our tests on 61 crystals, our DFT code and VASP agreed within 0.05 eV on a centre and 1 point on a share nine times in ten, but another choice of orbitals often changes a share by 10 to 60% of itself, and typically moves a centre by 0.1 eV, or by 0.3 for an early metal's d and 0.7 for a metal's p."}, "notes": ["Our DFT code projects the states on free atoms' orbitals, made orthogonal by Löwdin's method, and our own script averages over energy, so counts and shares are approximate.", "A shell's centre is the mean energy of the middle 80% of its filled states, over all its element's atoms, and its marks are the means around their 10% and 90% points. Its count includes its share of the bonds, so a formally empty shell has one too.", "Energies are from the valence-band top, and states are counted down to −12 eV, or −17 for U 6d, Ge 4s, Ge 4p and Se 4p. A shell may have gaps between its marks, so its centre is a mean and needn't be a level. Weight in a distant band can pull a mark far out, and the centre too.", "In reality the 5f states of U are much changed by spin–orbit coupling and by correlation, which are left out, so their figures are only a rough guide.", "The shares of the highest filled and the lowest empty state are means over any states that are degenerate with them. Those within 0.3 eV can differ, since a flatter band nearby can outweigh that state.", "The rest of the states lies in shells that aren't named, such as most elements' outer s, or in no orbital, as between the atoms. Most metals' empty p shells aren't projected on, so their neighbours' counts and shares take in part of that weight.", "The d shell of U is wide enough to take in part of the neighbours' states, so its weight in the filled states can be too high.", "These states are calculated without spin–orbit coupling, which would split Se 4p.", "The remaining notes are on the crystal's structure and ground state.", "A partly filled 5f shell has several states in r²SCAN, and a calculation can end in one that is up to 0.1 eV per atom above the lowest, with another gap and another ranking of the magnetic orders.", "The ground state's moments on uranium are the spins alone, without the orbital moments that spin–orbit coupling brings. The real moments on uranium, and their order, may be quite different, or they may vanish.", "r²SCAN puts the filled 5f levels of uranium too high and the empty ones too low, so the real gap may be much wider than r²SCAN's.", "r²SCAN+rVV10 can choose the wrong magnetic order, or give one to a crystal that really has none."], "values": {"filled_shells": {"U 6d": {"electrons_per_atom": 2.7, "centre_eV": null, "lower_mark_eV": null, "upper_mark_eV": -0.9}, "U 5f": {"electrons_per_atom": 2.8, "centre_eV": -0.97, "lower_mark_eV": -2.1, "upper_mark_eV": -0.4}, "Ge 4s": {"electrons_per_atom": 1.9, "centre_eV": -6.25, "lower_mark_eV": -9.8, "upper_mark_eV": -0.4}, "Ge 4p": {"electrons_per_atom": 1.8, "centre_eV": null, "lower_mark_eV": null, "upper_mark_eV": -2.1}, "Se 4p": {"electrons_per_atom": 4.6, "centre_eV": -2.24, "lower_mark_eV": -4.2, "upper_mark_eV": -1.0}}, "shares_within_0.3_eV_of_the_valence_band_top_percent": {"Se 4p": 55, "Ge 4s": 22, "U 5f": 17, "U 6d": 3, "Ge 4p": 1, "the rest": 2}, "shares_within_0.3_eV_of_the_conduction_band_bottom_percent": {"U 5f": 68, "Se 4p": 25, "Ge 4p": 1, "Ge 4s": 1, "the rest": 4}, "shares_of_the_highest_filled_state_percent": {"Se 4p": 58, "Ge 4s": 22, "U 5f": 18, "U 6d": 1, "the rest": 1}, "shares_of_the_lowest_empty_state_percent": {"U 5f": 68, "Se 4p": 24, "Ge 4p": 3, "Ge 4s": 1, "the rest": 4}}, "structure": {"cell": {"a": 7.078, "b": 12.259, "c": 7.118, "beta": 109.33}, "sites": [["Na", "2a", 0, 0, 0], ["Na", "4g", 0, 0.3289, 0], ["U", "2d", 0, 0.5, 0.5], ["Ge", "4h", 0, 0.1653, 0.5], ["Se", "4i", 0.2483, 0, 0.7244], ["Se", "8j", 0.2382, 0.3368, 0.7247]], "relaxed_in": "r²SCAN+rVV10", "starting_structure": "a calculated one from the Alexandria database"}, "ground_state": {"method": "r²SCAN+rVV10", "program": "our DFT code", "energy_above_hull_meV_per_atom": 40, "magnetic_order": "antiferromagnetic"}, "notes_on_the_results": {"notes": ["Part of U 6d lies far down, among the s bands, which pull its lower mark down to −12.6 eV, and can pull its centre too, which comes out at −4.23 eV, so neither is given as a value.", "Part of Ge 4p lies far down, among the s bands, which pull its lower mark down to −11.7 eV, and can pull its centre too, which comes out at −4.06 eV, so neither is given as a value."]}, "run_times": {"this_property": ["Our DFT code, r²SCAN+rVV10 single point with density of states (24 atoms, 75 k-points, 360-point k-mesh for the density of states, spin-polarised): 2.8 min on 16 vCPUs (AMD EPYC)."]}}